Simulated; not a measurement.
{"formula": "Cs3RbMn2Br9", "space_group": "P-3m1", "property": "magnetic ordering temperature, exchange couplings and magnons", "method": {"name": "r²SCAN linear response, with a classical Monte Carlo", "program": "The DFT code and UppASD 6.0.2"}, "notes": ["These values belong to the calculated collinear order, which may well not be the real one, and another order would have others.", "The spins are turned slightly, with all the electrons free to relax, and the energy is mapped on E = −Σ J e·e over pairs of unit vectors, so a positive J favours parallel spins.", "The response leaves out the U with which the crystal was relaxed.", "The Curie–Weiss temperature is much rougher than an ordering temperature, and can have the wrong sign where couplings compete.", "A coupling's neighbours are the number of such pairs that an atom of its first site has, on average.", "The remaining notes are on the crystal's structure and ground state.", "r²SCAN+U+rVV10 can choose the wrong magnetic order, or give one to a crystal that really has none."], "caution": "Some of these results are doubtful; see the notes after them.", "values": {"curie_temperature_K": 205, "mean_field_temperature_K": 408, "curie_weiss_temperature_K": 408, "model_keeps_the_order": true, "magnon_bandwidth_meV": 76, "spin_wave_stiffness_meV_Å2": 115, "exchange_stiffness_pJ_per_m": 0.77, "mean_spins_with_what_they_induce_μB": {"Mn": 4.5}, "chief_couplings": [{"pair": "Mn–Mn", "distance_Å": 5.47, "neighbours": 3, "J_meV": 29.1}, {"pair": "Mn–Mn", "distance_Å": 7.62, "neighbours": 6, "J_meV": 3.3}, {"pair": "Mn–Mn", "distance_Å": 11.52, "neighbours": 3, "J_meV": 0.25}, {"pair": "Mn–Mn", "distance_Å": 12.08, "neighbours": 6, "J_meV": -0.43}]}, "structure": {"cell": {"a": 7.618, "c": 10.686}, "sites": [["Cs", "1a", 0, 0, 0], ["Cs", "2d", "1/3", "2/3", 0.2829], ["Rb", "1b", 0, 0, 0.5], ["Mn", "2d", "1/3", "2/3", 0.8482], ["Br", "3e", 0.5, 0, 0], ["Br", "6i", 0.1716, 0.8284, 0.7182]], "relaxed_in": "r²SCAN+U+rVV10 (U = 1.7 eV on Mn)", "starting_structure": "a calculated one from the Alexandria database"}, "ground_state": {"method": "r²SCAN+U+rVV10", "program": "dft", "energy_above_hull_meV_per_atom": 55, "magnetic_order": "ferromagnetic", "kind_of_order_is_decided_in_this_method": false}, "notes_on_the_results": {"notes": ["An oxide or a halide without a gap is often a false metal, whose couplings can be far from the real crystal's.", "In this calculation it is a metal.", "All of one atom's couplings add up to: Mn +105 meV. The model fades them out between 12 and 24 Å, and each sum is of the faded ones, though the chief couplings are given whole.", "In the model this order is stable against every small turn, so no spiral, canting or other order lies lower.", "The magnons are from linear spin-wave theory without anisotropy. Their stiffness is the geometric mean of three principal values that run from 18 to 290 meV Å². The higher magnons would be broadened by the electrons' spin flips.", "The response is on a k-mesh of 240 points, with a smearing of 0.1 eV.", "A metal's distant couplings converge slowly. In our test on 142 metals of up to 16 atoms, by the force theorem, a k-mesh 1.5 times as fine, with the couplings faded out by 36 Å, changed the mean-field temperature by a median 1%. It changed those stiffnesses and magnon speeds that we would give as values by a median 3%, and one in ten by over 14%, and it reversed the order's stability against small turns in 9 of the metals.", "The remaining notes are on the crystal's structure and ground state.", "The magnetic order is undecided, since the lowest states are too close to rank with confidence.", "The ground state's Fermi level lies about 0.2 eV below a gap of about 3.1 eV, with 1 hole between them for every 15 atoms.", "The crystal comes out as a metal with its U, which suits insulators: a U favours moments, and an order of charges or orbitals that would open a gap can be missed."]}, "run_times": {"this_property": ["r²SCAN single point (15 atoms, 36 k-points, spin-polarised, light settings): 17 s on 4 vCPUs (AMD EPYC).", "r²SCAN single point with exchange couplings (15 atoms, 240 k-points, spin-polarised): 5.9 min on 8 vCPUs (Intel Xeon).", "UppASD, classical Heisenberg Monte Carlo temperature scan with the model's ground state and spin waves (2 spins and 217 couplings per cell, supercells of some thousands of spins): 3.0 min on 2 vCPUs (AMD EPYC).", "Together these used 54 vCPU-minutes."]}}